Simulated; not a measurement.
{"formula": "CaLa14Sc", "space_group": "P4/mmm", "property": "magnetic ground state among collinear orders", "method": {"name": "r²SCAN", "program": "dft", "known_error": "On metals with no moment on V to Ni or in an f shell in our tests, it told rightly whether a magnet has a net moment or is an antiferromagnet in 4 of 7, gave moments to 7 of 18 that have no magnetic order, and made weak magnets' moments several times too large. Its competing phases and elements may have used any of our builds. Put on one zero, their energies agreed within 0.13 meV per atom in nine of ten, but about one magnetic run in fifty ended in another state."}, "notes": ["The moments are spins alone, and a site's is that within a sphere whose radius is about 0.4 of its atom's shortest bond.", "A label such as La4 counts that element's sites, in the structure's order."], "caution": "Some of these results are doubtful; see the notes after them.", "values": {"magnetic_order": "antiferromagnetic", "kind_of_order_is_decided_in_this_method": true, "net_moment_μB_per_formula_unit": 0.0, "site_moments_μB": {"Ca": [0.24, -0.24], "La4": [0.6, -0.6], "La5": [0.15, -0.15], "Sc": [0.85, -0.85]}, "list_of_orders": [{"order": "the ground state's order (spins opposed in all of the La4–La4 pairs at 10.59 Å)", "energy_meV_per_magnetic_atom": -139}, {"order": "no moments", "energy_meV_per_magnetic_atom": 0}]}, "structure": {"cell": {"a": 7.534, "c": 10.594}, "sites": [["Ca", "1a", 0, 0, 0], ["La", "1b", 0, 0, 0.5], ["La", "1d", 0.5, 0.5, 0.5], ["La", "2e", 0, 0.5, 0.5], ["La", "2f", 0, 0.5, 0], ["La", "8r", 0.2583, 0.2583, 0.2518], ["Sc", "1c", 0.5, 0.5, 0]], "relaxed_in": "r²SCAN", "starting_structure": "a calculated one from the Alexandria database"}, "ground_state": {"method": "r²SCAN", "program": "dft", "energy_above_hull_meV_per_atom": 14}, "notes_on_the_results": {"notes": ["By their coarse meshes of k-points, the list's energies can be several meV off.", "Spins are parallel out to 8.42 Å, and opposed in all of the La4–La4 pairs at 10.59 Å and in all of the Sc–Sc pairs at 10.59 Å. That leaves out the La atoms with smaller moments. The spins form alternating (001) layers, 10.6 Å apart. Only some starts reach its moments, and DFT often gives such a metal moments that the real one lacks, so this one's may not be real.", "This is the lowest state found from 13 collinear starts. The list's distances and energies, per magnetic atom, are from rougher runs with fewer k-points, on one structure close to the final one. With the two compared states relaxed and with the full k-points, this state lies 128 meV per magnetic atom below the state without moments. The atoms that count as magnetic here are 1/7 of the La and all of the Sc."]}}